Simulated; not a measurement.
{"material": "Si₀.₃₁₂₅Ge₀.₆₈₇₅/Si₀.₀₆₂₅Ge₀.₉₃₇₅ on Ge(001)", "family": "junctions of silicon, germanium and tin", "design": {"substrate": "Ge", "face": "001", "first": "Si0.3125Ge0.6875", "second": "Si0.0625Ge0.9375"}, "junction": "Si₀.₃₁₂₅Ge₀.₆₈₇₅/Si₀.₀₆₂₅Ge₀.₉₃₇₅ on Ge(001)", "substrate": "Ge", "face": "001", "method": "VASP. Each layer is strained to the substrate's lattice and relaxed in r²SCAN+rVV10. Its band edges are HSE06's, plus the shift that spin–orbit coupling gives the valence edge in r²SCAN. A superlattice of the two, relaxed in r²SCAN, lines them up. An alloy's conduction edge is the centre of its lowest unfolded valley. Its valence edge comes from the centre of its cell's three top levels, split again by the standard three-band formula, with its parents' calculated splitting under this strain and the cell's own strength of spin–orbit coupling.", "check_against_measurements": {"summary": "Against 19 measured junctions on (001), the barrier for holes missed by 0.10 eV on average, which passed narrowly. Most were measured by only one laboratory each, 17 have pure silicon as one side, and only three differ in tin, by up to 10%. The four barriers for electrons all join silicon to alloys with at most 35% germanium, so those in germanium-rich or tin alloys are unchecked, as are junctions of germanium with its tin alloys, the (110) face and the gaps.", "properties": {"barrier for holes": {"bar": "met", "least_change_taken_as_resolved": "0.2 eV"}, "barrier for electrons": {"bar": "missed, with only four measured junctions against the six needed, though those were 0.05 eV off on average", "least_change_taken_as_resolved": "0.2 eV"}}}, "limits": "The atoms are at rest and the interfaces abrupt. Each layer is taken as coherent and uniform, whether or not it could be grown so. This method's gaps are mostly too small, by up to about 0.3 eV in cubic III–V compounds, 0.5 in cubic II–VI ones and 0.9 in ZnO, so it can close a narrow gap that is really open. Against the centre of the top levels in cells of 256 atoms, in r²SCAN without spin–orbit coupling, an alloy's valence edge was mostly within 0.04 eV, but up to 0.12 too low in alloys of very unlike anions, whose highest, partly localised level lay up to 0.18 above it. The small cell also mixes the valleys, so the conduction edge can lie 0.3 eV above the cell's lowest level, and is then uncertain by about 0.1.", "definition": "A barrier is the step in energy that a carrier meets in passing from the first layer into the second, as the mean of the superlattice's two interfaces. For electrons it is the second layer's conduction edge less the first's, and for holes the first layer's valence edge less the second's.", "barriers_eV": {"HSE06": {"electrons": 0.155, "holes": -0.104}, "HSE06 with spin–orbit coupling": {"electrons": 0.155, "holes": -0.147}}, "alignment_as_calculated": "of type II, with electrons in the first layer and holes in the second, whose edges lie 0.61 eV apart, though its smaller barrier is near enough to zero for the method's error to change the type", "first_layer": {"material": "Si0.3125Ge0.6875", "cell": "one special quasirandom structure of 32 atoms", "unstrained_a_by_Vegards_law_A": 5.582, "mean_strain_in_plane_percent": 1.22, "strain_along_growth_axis_percent": -1.11, "mean_tensile_stress_in_plane_GPa": 2.0, "mean_bond_lengths_A": {"Ge–Ge": 2.453, "Si–Ge": 2.413, "Si–Si": 2.375}, "band_gap_eV": {"HSE06": 0.791, "HSE06 with spin–orbit coupling": 0.753}, "HSE06_valleys_above_conduction_edge_eV": {"Δ": [0.24, 0.24, 0.0], "X": [0.36, 0.34, 0.11], "L": [0.24, 0.24, 0.24, 0.25], "Γ": [0.84]}, "splitting_of_top_two_valence_bands_from_its_parents_under_this_strain_eV": 0.125, "small_cells_own_highest_level_above_the_valence_edge_eV": 0.003, "structure_before_relaxing": {"cell_A": [[7.99, 0.0, 0.0], [0.0, 7.99, 0.0], [0.0, 0.0, 11.038]], "symbols": ["Si", "Si", "Ge", "Ge", "Si", "Ge", "Si", "Si", "Si", "Ge", "Ge", "Ge", "Ge", "Ge", "Si", "Ge", "Ge", "Ge", "Ge", "Si", "Ge", "Ge", "Ge", "Ge", "Ge", "Ge", "Ge", "Ge", "Ge", "Ge", "Si", "Si"], "positions_A": [[0.0, 0.0, 0.69], [1.998, 0.0, 2.07], [1.998, 1.998, 3.449], [0.0, 1.998, 4.829], [0.0, 0.0, 6.209], [1.998, 0.0, 7.588], [1.998, 1.998, 8.968], [0.0, 1.998, 10.348], [0.0, 3.995, 0.69], [1.998, 3.995, 2.07], [1.998, 5.993, 3.449], [0.0, 5.993, 4.829], [0.0, 3.995, 6.209], [1.998, 3.995, 7.588], [1.998, 5.993, 8.968], [0.0, 5.993, 10.348], [3.995, 0.0, 0.69], [5.993, 0.0, 2.07], [5.993, 1.998, 3.449], [3.995, 1.998, 4.829], [3.995, 0.0, 6.209], [5.993, 0.0, 7.588], [5.993, 1.998, 8.968], [3.995, 1.998, 10.348], [3.995, 3.995, 0.69], [5.993, 3.995, 2.07], [5.993, 5.993, 3.449], [3.995, 5.993, 4.829], [3.995, 3.995, 6.209], [5.993, 3.995, 7.588], [5.993, 5.993, 8.968], [3.995, 5.993, 10.348]]}, "structure_after_relaxing": {"cell_A": [[7.99, 0.0, 0.0], [0.0, 7.99, 0.0], [0.0, 0.0, 11.04]], "symbols": ["Si", "Si", "Ge", "Ge", "Si", "Ge", "Si", "Si", "Si", "Ge", "Ge", "Ge", "Ge", "Ge", "Si", "Ge", "Ge", "Ge", "Ge", "Si", "Ge", "Ge", "Ge", "Ge", "Ge", "Ge", "Ge", "Ge", "Ge", "Ge", "Si", "Si"], "positions_A": [[0.03, 0.026, 0.678], [1.975, 0.001, 2.035], [2.017, 1.966, 3.438], [0.004, 1.967, 4.86], [0.004, -0.007, 6.237], [1.97, 0.003, 7.625], [1.962, 1.994, 8.997], [0.031, 1.994, 10.377], [0.006, 3.969, 0.658], [1.97, 3.994, 2.042], [1.981, 6.024, 3.413], [0.009, 6.025, 4.854], [0.008, 4.004, 6.231], [1.997, 3.992, 7.648], [2.016, 5.997, 8.991], [0.005, 5.995, 10.357], [3.965, -0.031, 0.671], [6.017, 0.006, 2.03], [5.973, 1.992, 3.462], [3.99, 1.992, 4.825], [3.99, 0.027, 6.212], [6.018, -0.024, 7.603], [6.03, 1.989, 9.003], [3.965, 1.989, 10.327], [3.991, 4.025, 0.649], [6.021, 3.989, 2.036], [6.01, 5.997, 3.436], [3.987, 5.998, 4.815], [3.984, 3.968, 6.204], [5.99, 4.019, 7.623], [5.975, 6.001, 8.997], [3.991, 6.001, 10.307]]}}, "second_layer": {"material": "Si0.0625Ge0.9375", "cell": "one special quasirandom structure of 32 atoms", "unstrained_a_by_Vegards_law_A": 5.637, "mean_strain_in_plane_percent": 0.23, "strain_along_growth_axis_percent": -0.19, "mean_tensile_stress_in_plane_GPa": 0.4, "mean_bond_lengths_A": {"Ge–Ge": 2.448, "Si–Ge": 2.409}, "band_gap_eV": {"HSE06": 0.842, "HSE06 with spin–orbit coupling": 0.76}, "HSE06_valleys_above_conduction_edge_eV": {"L": [0.0, 0.0, 0.0, 0.0], "Δ": [0.2, 0.2, 0.15], "Γ": [0.19], "X": [0.38, 0.34, 0.31]}, "splitting_of_top_two_valence_bands_from_its_parents_under_this_strain_eV": 0.021, "small_cells_own_highest_level_above_the_valence_edge_eV": 0.001, "structure_before_relaxing": {"cell_A": [[7.99, 0.0, 0.0], [0.0, 7.99, 0.0], [0.0, 0.0, 11.25]], "symbols": ["Ge", "Si", "Ge", "Ge", "Ge", "Ge", "Ge", "Ge", "Ge", "Ge", "Ge", "Ge", "Ge", "Ge", "Ge", "Ge", "Ge", "Ge", "Ge", "Ge", "Ge", "Ge", "Ge", "Si", "Ge", "Ge", "Ge", "Ge", "Ge", "Ge", "Ge", "Ge"], "positions_A": [[0.0, 0.0, 0.703], [1.998, 0.0, 2.109], [1.998, 1.998, 3.516], [0.0, 1.998, 4.922], [0.0, 0.0, 6.328], [1.998, 0.0, 7.734], [1.998, 1.998, 9.14], [0.0, 1.998, 10.547], [0.0, 3.995, 0.703], [1.998, 3.995, 2.109], [1.998, 5.993, 3.516], [0.0, 5.993, 4.922], [0.0, 3.995, 6.328], [1.998, 3.995, 7.734], [1.998, 5.993, 9.14], [0.0, 5.993, 10.547], [3.995, 0.0, 0.703], [5.993, 0.0, 2.109], [5.993, 1.998, 3.516], [3.995, 1.998, 4.922], [3.995, 0.0, 6.328], [5.993, 0.0, 7.734], [5.993, 1.998, 9.14], [3.995, 1.998, 10.547], [3.995, 3.995, 0.703], [5.993, 3.995, 2.109], [5.993, 5.993, 3.516], [3.995, 5.993, 4.922], [3.995, 3.995, 6.328], [5.993, 3.995, 7.734], [5.993, 5.993, 9.14], [3.995, 5.993, 10.547]]}, "structure_after_relaxing": {"cell_A": [[7.99, 0.0, 0.0], [0.0, 7.99, 0.0], [0.0, 0.0, 11.253]], "symbols": ["Ge", "Si", "Ge", "Ge", "Ge", "Ge", "Ge", "Ge", "Ge", "Ge", "Ge", "Ge", "Ge", "Ge", "Ge", "Ge", "Ge", "Ge", "Ge", "Ge", "Ge", "Ge", "Ge", "Si", "Ge", "Ge", "Ge", "Ge", "Ge", "Ge", "Ge", "Ge"], "positions_A": [[0.028, 0.001, 0.727], [2.002, 0.004, 2.103], [1.998, 1.969, 3.493], [0.005, 1.994, 4.917], [0.0, 0.005, 6.336], [2.002, 0.005, 7.743], [2.026, 1.998, 9.167], [0.004, 1.993, 10.556], [0.0, 3.995, 0.703], [2.002, 3.991, 2.103], [2.003, 6.021, 3.486], [0.005, 5.997, 4.917], [0.004, 3.991, 6.33], [2.002, 3.99, 7.743], [1.998, 5.993, 9.143], [0.004, 5.998, 10.556], [3.967, 0.028, 0.703], [5.988, 0.004, 2.104], [5.993, 1.997, 3.517], [3.99, 1.993, 4.917], [3.995, 0.0, 6.33], [5.989, 0.005, 7.743], [5.965, 1.993, 9.173], [3.991, 1.993, 10.557], [3.994, 3.968, 0.68], [5.988, 3.991, 2.104], [5.989, 5.993, 3.511], [3.991, 5.997, 4.917], [3.991, 3.995, 6.324], [5.988, 3.99, 7.743], [5.992, 5.997, 9.149], [3.991, 5.997, 10.556]]}}, "superlattice_before_relaxing": {"cell_A": [[7.99, 0.0, 0.0], [0.0, 7.99, 0.0], [0.0, 0.0, 33.439]], "symbols": ["Si", "Si", "Ge", "Ge", "Si", "Ge", "Si", "Si", "Si", "Ge", "Ge", "Ge", "Ge", "Ge", "Si", "Ge", "Ge", "Ge", "Ge", "Si", "Ge", "Ge", "Ge", "Ge", "Ge", "Ge", "Ge", "Ge", "Ge", "Ge", "Si", "Si", "Si", "Si", "Ge", "Ge", "Si", "Ge", "Ge", "Ge", "Ge", "Ge", "Ge", "Si", "Ge", "Ge", "Ge", "Ge", "Ge", "Si", "Ge", "Ge", "Ge", "Ge", "Ge", "Ge", "Ge", "Ge", "Ge", "Ge", "Ge", "Ge", "Ge", "Ge", "Ge", "Ge", "Ge", "Ge", "Ge", "Ge", "Ge", "Si", "Ge", "Ge", "Ge", "Ge", "Ge", "Ge", "Ge", "Ge", "Ge", "Si", "Ge", "Ge", "Ge", "Ge", "Ge", "Ge", "Ge", "Ge", "Ge", "Ge", "Ge", "Ge", "Ge", "Ge"], "positions_A": [[0.03, 0.026, 0.678], [1.975, 0.001, 2.035], [2.017, 1.966, 3.438], [0.004, 1.967, 4.86], [0.004, 7.984, 6.237], [1.97, 0.003, 7.625], [1.962, 1.994, 8.997], [0.031, 1.994, 10.377], [0.006, 3.969, 0.658], [1.97, 3.994, 2.042], [1.981, 6.024, 3.413], [0.009, 6.025, 4.854], [0.008, 4.004, 6.231], [1.997, 3.992, 7.648], [2.016, 5.997, 8.991], [0.005, 5.995, 10.357], [3.965, 7.96, 0.671], [6.017, 0.006, 2.03], [5.973, 1.992, 3.462], [3.99, 1.992, 4.825], [3.99, 0.027, 6.212], [6.018, 7.966, 7.603], [6.03, 1.989, 9.003], [3.965, 1.989, 10.327], [3.991, 4.025, 0.649], [6.021, 3.989, 2.036], [6.01, 5.997, 3.436], [3.987, 5.998, 4.815], [3.984, 3.968, 6.204], [5.99, 4.019, 7.623], [5.975, 6.001, 8.997], [3.991, 6.001, 10.307], [0.03, 0.026, 11.718], [1.975, 0.001, 13.075], [2.017, 1.966, 14.478], [0.004, 1.967, 15.9], [0.006, 3.969, 11.698], [1.97, 3.994, 13.082], [1.981, 6.024, 14.453], [0.009, 6.025, 15.894], [3.965, 7.96, 11.711], [6.017, 0.006, 13.07], [5.973, 1.992, 14.502], [3.99, 1.992, 15.865], [3.991, 4.025, 11.689], [6.021, 3.989, 13.076], [6.01, 5.997, 14.476], [3.987, 5.998, 15.855], [0.028, 0.001, 17.287], [2.002, 0.004, 18.663], [1.998, 1.969, 20.053], [0.005, 1.994, 21.477], [0.0, 0.005, 22.896], [2.002, 0.005, 24.303], [2.026, 1.998, 25.727], [0.004, 1.993, 27.116], [0.0, 3.995, 17.263], [2.002, 3.991, 18.664], [2.003, 6.021, 20.047], [0.005, 5.997, 21.477], [0.004, 3.991, 22.89], [2.002, 3.99, 24.303], [1.998, 5.993, 25.703], [0.004, 5.998, 27.116], [3.967, 0.028, 17.263], [5.988, 0.004, 18.664], [5.993, 1.997, 20.077], [3.99, 1.993, 21.477], [3.995, 0.0, 22.89], [5.989, 0.005, 24.303], [5.965, 1.993, 25.733], [3.991, 1.993, 27.117], [3.994, 3.968, 17.24], [5.988, 3.991, 18.664], [5.989, 5.993, 20.071], [3.991, 5.997, 21.477], [3.991, 3.995, 22.884], [5.988, 3.99, 24.303], [5.992, 5.997, 25.709], [3.991, 5.997, 27.116], [0.028, 0.001, 28.54], [2.002, 0.004, 29.916], [1.998, 1.969, 31.306], [0.005, 1.994, 32.73], [0.0, 3.995, 28.516], [2.002, 3.991, 29.916], [2.003, 6.021, 31.299], [0.005, 5.997, 32.73], [3.967, 0.028, 28.516], [5.988, 0.004, 29.917], [5.993, 1.997, 31.33], [3.99, 1.993, 32.73], [3.994, 3.968, 28.493], [5.988, 3.991, 29.916], [5.989, 5.993, 31.324], [3.991, 5.997, 32.73]]}, "superlattice_after_relaxing": {"cell_A": [[7.99, 0.0, 0.0], [0.0, 7.99, 0.0], [0.0, 0.0, 33.439]], "symbols": ["Si", "Si", "Ge", "Ge", "Si", "Ge", "Si", "Si", "Si", "Ge", "Ge", "Ge", "Ge", "Ge", "Si", "Ge", "Ge", "Ge", "Ge", "Si", "Ge", "Ge", "Ge", "Ge", "Ge", "Ge", "Ge", "Ge", "Ge", "Ge", "Si", "Si", "Si", "Si", "Ge", "Ge", "Si", "Ge", "Ge", "Ge", "Ge", "Ge", "Ge", "Si", "Ge", "Ge", "Ge", "Ge", "Ge", "Si", "Ge", "Ge", "Ge", "Ge", "Ge", "Ge", "Ge", "Ge", "Ge", "Ge", "Ge", "Ge", "Ge", "Ge", "Ge", "Ge", "Ge", "Ge", "Ge", "Ge", "Ge", "Si", "Ge", "Ge", "Ge", "Ge", "Ge", "Ge", "Ge", "Ge", "Ge", "Si", "Ge", "Ge", "Ge", "Ge", "Ge", "Ge", "Ge", "Ge", "Ge", "Ge", "Ge", "Ge", "Ge", "Ge"], "positions_A": [[0.027, 0.008, 0.687], [1.971, 0.008, 2.039], [2.012, 1.966, 3.448], [0.003, 1.967, 4.869], [0.004, 7.982, 6.239], [1.97, 0.003, 7.627], [1.961, 1.994, 8.997], [0.031, 1.994, 10.376], [0.007, 3.987, 0.656], [1.964, 3.988, 2.048], [1.981, 6.025, 3.411], [0.01, 6.025, 4.855], [0.008, 4.005, 6.234], [1.997, 3.992, 7.65], [2.015, 5.996, 8.991], [0.005, 5.995, 10.354], [3.967, 7.989, 0.686], [6.019, 0.006, 2.041], [5.977, 1.994, 3.468], [3.99, 1.993, 4.826], [3.989, 0.028, 6.213], [6.019, 7.965, 7.602], [6.031, 1.989, 9.002], [3.965, 1.988, 10.324], [3.988, 3.997, 0.664], [6.026, 3.989, 2.04], [6.008, 5.997, 3.442], [3.984, 5.997, 4.818], [3.983, 3.968, 6.206], [5.99, 4.019, 7.625], [5.975, 6.001, 8.995], [3.992, 6.002, 10.301], [0.031, 0.025, 11.714], [1.975, -0.001, 13.07], [2.023, 1.969, 14.463], [0.009, 1.986, 15.872], [0.004, 3.969, 11.695], [1.973, 3.995, 13.071], [1.983, 6.021, 14.447], [0.009, 6.005, 15.885], [3.964, 7.958, 11.706], [6.017, 0.005, 13.063], [5.967, 1.99, 14.495], [3.985, 1.987, 15.862], [3.992, 4.026, 11.681], [6.018, 3.989, 13.073], [6.008, 6.0, 14.472], [3.987, 6.002, 15.853], [0.028, 0.003, 17.305], [2.007, 0.004, 18.672], [2.0, 1.97, 20.058], [0.005, 1.994, 21.477], [-0.0, 0.005, 22.897], [2.002, 0.005, 24.304], [2.027, 1.998, 25.728], [0.004, 1.994, 27.115], [0.007, 3.992, 17.268], [2.006, 3.99, 18.668], [2.004, 6.019, 20.051], [0.004, 5.996, 21.478], [0.004, 3.991, 22.892], [2.002, 3.99, 24.304], [1.999, 5.992, 25.703], [0.004, 5.997, 27.113], [3.967, 0.026, 17.266], [5.984, 0.005, 18.672], [5.991, 2.0, 20.078], [3.991, 1.994, 21.48], [3.996, 0.0, 22.892], [5.988, 0.005, 24.304], [5.964, 1.993, 25.734], [3.992, 1.993, 27.119], [3.989, 3.968, 17.231], [5.985, 3.991, 18.658], [5.987, 5.991, 20.072], [3.991, 5.997, 21.479], [3.991, 3.995, 22.885], [5.988, 3.99, 24.304], [5.991, 5.997, 25.709], [3.992, 5.997, 27.118], [0.028, 0.0, 28.534], [1.998, 0.005, 29.911], [1.99, 1.97, 31.297], [0.011, 1.989, 32.748], [-0.001, 3.996, 28.513], [1.998, 3.991, 29.911], [1.991, 6.02, 31.29], [0.011, 6.001, 32.749], [3.968, 0.029, 28.518], [5.993, 0.005, 29.913], [6.001, 1.992, 31.331], [3.986, 1.991, 32.708], [3.996, 3.967, 28.496], [5.993, 3.991, 29.921], [6.0, 5.999, 31.324], [3.986, 6.001, 32.705]]}, "run_times": ["r²SCAN+rVV10 relaxation of a strained layer in VASP, 2 runs (32 atoms): 2,108 to 2,199 s each on 16 vCPUs (AMD EPYC, Intel Xeon).", "r²SCAN and HSE06 levels of a strained layer in VASP, 2 runs (32 atoms): 2,738 to 4,046 s each on 16 vCPUs (AMD EPYC).", "r²SCAN levels of a strained layer, without and with spin–orbit coupling, in VASP, 2 runs (32 atoms): 776 to 816 s each on 16 vCPUs (AMD EPYC, Intel Xeon).", "r²SCAN relaxation of the superlattice in VASP (96 atoms): 1,166 s on 60 vCPUs (Intel Xeon)."]}